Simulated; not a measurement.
{"formula": "Li2Te", "space_group": "Fm-3m", "property": "lattice thermal conductivity", "of": {"temperature_K": 600}, "method": {"name": "the phonons' Boltzmann equation with three-phonon, four-phonon and isotope scattering, and wave-like tunnelling between branches, on forces from r²SCAN", "program": "The DFT code, phono3py 4.13 and FourPhonon 1.3, with our own scripts for the force constants", "known_error": "In our tests near 300 K, some in PBEsol, crystals that were too anharmonic for this method or had imaginary modes came out at 0.3 to 4 times the measured value."}, "notes": ["Wavevectors q are in the reciprocal axes of the conventional cell.", "The values leave out spin–orbit coupling.", "The remaining notes are on the crystal's structure and ground state.", "The gap in r²SCAN is typically 20 to 30% too narrow, by our tests.", "With spin–orbit coupling a gap in r²SCAN is usually too narrow, so it needn't be nearer the real one than the gap without."], "caution": "Some of these results are doubtful; see the notes after them.", "structure": {"cell": {"a": 6.512}, "sites": [["Li", "8c", 0.25, 0.25, 0.25], ["Te", "4a", 0, 0, 0]], "relaxed_in": "r²SCAN", "starting_structure": "a measured one from the Crystallography Open Database"}, "values": {"conductivity_W_per_m_K": null}, "ground_state": {"method": "r²SCAN", "program": "dft", "energy_above_hull_meV_per_atom": 0, "magnetic_order": "none"}, "notes_on_the_results": {"notes": ["The conductivity isn't settled, since in displacements as large as thermal motion's at 600 K the cubic forces are 41.1% of the harmonic ones, and we trust force constants of the lattice at rest only up to 30%. Its phonons' widths are on average 5.0% of their frequencies. The fitted force constants give no imaginary phonon.", "The solution itself came to 3.75 W/(m K), as a mean over directions. That and the figures below may be far off, and count as no values. In our tests, crystals that were too anharmonic mostly came out at 0.4 to 0.9 times their measured conductivities, but CuI at 4 times. The force constants were fitted to the forces in 70 randomly displaced supercells, with Born charges found by perturbation theory with r²SCAN.", "The heat capacity is 1.75 MJ/(m³ K). In displacements as large as classical thermal motion's, the cubic forces are 41% of the harmonic ones. The strongest bonds set that figure, which says little of a loosely held atom. Over all the modes, most of which carry little heat, the phonons' widths are on average 5.0% of their frequencies, and would be 2.8% without four-phonon scattering. Four-phonon collisions make 24% of the scattering of those that carry the heat.", "Half of the heat is carried by phonons below 56 cm⁻¹, and nine tenths below 89, in a spectrum that reaches 398 and whose widest gap runs from 108 to 226. Half is carried by free paths of over 16 nm, in modes that hold 2.6% of the heat capacity. Half is carried by phonons that are faster than 2.0 km/s, and half by those that live longer than 7.4 ps. These medians follow whichever modes still carry the heat, so more scattering can raise them.", "By frequency, in steps of 25 cm⁻¹ from zero, the shares of the heat are 22, 23, 31, 18, 1, 0, 0, 0, 0 and 1%, with 5% above 250. By branch, counted from the lowest at each wavevector, the first 6 carry 30, 33, 31, 1, 1 and 2%, and the other 3 together 2%.", "These are the 8 modes with the largest shares of the heat on this mesh of 4,913 wavevectors, each with its number of equivalent wavevectors, its frequency, speed and lifetime, and their joint share: branch 3 at q = (2/17, 0, 0), ×6, 23 cm⁻¹, 3.7 km/s, 98 ps, 4.6%; branch 3 at q = (3/17, 1/17, 1/17), ×24, 38 cm⁻¹, 3.6 km/s, 22 ps, 3.0%; branch 3 at q = (1/17, 1/17, 1/17), ×8, 21 cm⁻¹, 4.0 km/s, 39 ps, 3.0%; branch 1 at q = (1/17, 1/17, 1/17), ×8, 12 cm⁻¹, 2.3 km/s, 110 ps, 2.9%; branch 2 at q = (1/17, 1/17, 1/17), ×8, 12 cm⁻¹, 2.3 km/s, 110 ps, 2.9%; branch 1 at q = (2/17, 2/17, 0), ×12, 19 cm⁻¹, 2.1 km/s, 93 ps, 2.4%; branch 3 at q = (2/17, 2/17, 0), ×12, 33 cm⁻¹, 3.7 km/s, 22 ps, 1.7%; branch 1 at q = (3/17, 1/17, 1/17), ×24, 24 cm⁻¹, 2.3 km/s, 27 ps, 1.5%. The modes nearest Γ also stand for the longer waves that the mesh misses, so their shares, and those of the lowest frequencies, depend on the mesh. The four-phonon rates are sampled at random, so the lifetime and share of a mode that is scattered mostly that way can be far off.", "It would be 38% higher without four-phonon scattering, 3% higher with one isotope of each element, and 1% lower by relaxation times, which treat every collision as resisting the flow. Tunnelling between modes gives 4% of it, or 0.16 W/(m K), which is left out of the shares of the heat above. Our own correction for the longest sound waves, which phono3py's mesh samples poorly, gives 8% of the conductivity. In grains of 100 nm, whose walls scatter every phonon, it is 2.78 W/(m K), or 74% as much. That includes 0.16 W/(m K) of tunnelling, which was calculated again with the walls' scattering added to the modes' widths. Of the heat in those grains, tunnelling aside, half is carried below 64 cm⁻¹ and nine tenths below 96, and the lowest three branches carry 92%. Tunnelling isn't calculated again for the mean values without four-phonon scattering and with one isotope of each element, but is held at 0.16 W/(m K).", "By the fitted force constants, the lowest optical mode at Γ is 251 cm⁻¹, with 90% of its kinetic energy on Li; and the lowest mode of the waves that double the cell, at L, is 57 cm⁻¹, moving the atoms mostly across the wavevector, with 94% of its kinetic energy on Te. A mode can be low because its atoms are heavy, so these shares needn't show which atom is held most loosely.", "At 600 K its phonons are strongly damped. Heat then also shifts their frequencies, which is left out, and can change the value by a third or more.", "A separate calculation of its harmonic spectrum, by frozen waves, found no imaginary mode at its own wavevectors.", "The remaining notes are on the crystal's structure and ground state.", "Learned potentials relaxed some other structures of this formula and put them higher, and DFT didn't calculate them, so one may still be lower."]}, "run_times": {"this_property": ["Drawing of randomly displaced supercells: 1 s on 4 vCPUs (AMD EPYC).", "r²SCAN single point, 68 runs: from 7 s (24 atoms, 2×2×2 k-mesh) to 17 s (27 atoms, 16 k-points) on 4 vCPUs (AMD EPYC), summing to 13 min.", "r²SCAN single point, 6 runs (30 atoms): from 8 s (16 k-points) to 12 s (30 k-points) on 16 vCPUs (AMD EPYC), summing to 62 s.", "r²SCAN DFPT permittivity and Born charges with their ground state (3 atoms, 5×5×5 k-mesh, further k-points of its own for the field's response): 7 s on 4 vCPUs (Intel Xeon Platinum 8488C).", "phono3py and FourPhonon, phonon Boltzmann transport with three-phonon scattering and randomly sampled four-phonon processes, after a fit of force constants to given forces (3 atoms, 4,913 three-phonon q-points): 82 s on 16 vCPUs (Intel Xeon).", "Together these used 90 vCPU-minutes."]}}